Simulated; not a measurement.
{"title": "Dissociative adsorption, on bare Ge(100), with buckled dimers (p(2×2)): Zr(NMe₂)₄ dissociates at its bond to NMe₂", "sort": "dissociative adsorption", "process": "Steps of this sort occur in chemical vapour and atomic layer deposition. These molecules and this surface are one of many combinations that were calculated for comparison, and need not be a working process.", "equation": "Zr(NMe₂)₄ → Zr(NMe₂)₃* + NMe₂*", "notation": "A star marks what is bound to the surface. NMe₂ is dimethylamido.", "surface": "bare Ge(100), with buckled dimers (p(2×2))", "molecules": ["Zr(NMe₂)₄, tetrakis(dimethylamido)zirconium (TDMAZ)"], "series": [{"series": "on several surfaces: Zr(NMe₂)₄ dissociates at its bond to NMe₂", "what_changes": "the surface", "here": "bare Ge(100), with buckled dimers (p(2×2))"}, {"series": "on bare Ge(100), with buckled dimers (p(2×2)): M(NMe₂)₄ dissociates at its bond to NMe₂", "what_changes": "the central atom M", "here": "Zr"}, {"series": "on bare Ge(100), with buckled dimers (p(2×2)): ZrL₄ dissociates at its bond to L", "what_changes": "the ligand L", "here": "NMe₂"}, {"series": "on bare Ge(100), with buckled dimers (p(2×2)): a precursor of Zr dissociates at its bond to NMe₂", "what_changes": "the rest of the precursor", "here": "Zr(NMe₂)₄"}], "method": {"slab": "The slab was cut from the bulk crystal, with 7 atomic layers and an H-capped back. The lowest 2 layers and their H are held. The cell has r²SCAN+rVV10's own lattice constants. The p(2×2) buckling stands in for the real face's closely related c(4×2). For this record DFT relaxed all but the 32 held atoms of the slab's 72 (Ge₅₆H₁₆), in a periodic cell of 11.31 by 11.31 Å at 90° (1.28 nm²) that is 30 Å high.", "dft": "Plane-wave PAW DFT in our DFT code, with a cutoff of 510 eV (around which the plane waves fade out), a 2×2 mesh of k-points shifted from Γ by 0.5 and 0.5 of a step, Gaussian smearing of 0.01 eV and a dipole correction. Each gas is one molecule in a box, at the same cutoff. Structures were converged on r²SCAN+rVV10's own forces, to 0.03 eV/Å unless a doubt says otherwise, by our optimiser, in which a learned potential only chooses the next point. Each energy is then a single point with a search for lower electronic states, magnetic ones included. The values in HSE06-D3(BJ), rev-vdW-DF2 and RPBE are such single points on r²SCAN+rVV10's structures, and not those methods' own minima or saddles. RPBE has no dispersion term, so can put a state that dispersion binds, as it does a large adsorbed molecule, far too high.", "search": "Paths were searched with the potential PET-MAD (PET-MAD-S 1.6, learned from r²SCAN without spin), with D3(BJ) added. From 8 choices of reacting atoms it relaxed 224 poses with the bonds half made, tried to climb from 36 of them to saddles, and drove the bonds from 20 other starts, and found 15 paths, repeats included. The choices were of these sorts: with the molecule's Zr brought to a Ge atom bonded to three Ge, and its N to a Ge atom bonded to three Ge, across the bond between those; with the molecule's Zr brought to a Ge atom bonded to three Ge, and its N to a Ge atom bonded to three Ge. A second learned potential made 168 further searches for saddles and relaxed 200 poses of the adsorbed gas. The path that is given began as the second potential's proposal. 3 of the lowest paths were then tried in DFT. The record gives one that runs downhill from the gas if there is one, and otherwise the lowest, preferring those without side reactions. Each saddle has a negative curvature in DFT, and was followed down on both sides. A lower path, or another reaction altogether, may exist. Any barrier between the gas and the path's start wasn't searched for in DFT.", "zero_point_terms": "They are harmonic, from the vibrations of 19 atoms at and around the reacting bonds, with all the others held. Each is for r²SCAN+rVV10's own states, and needn't suit a method whose value is between others. None is given for a value whose free molecule isn't wholly among those atoms.", "warnings": "The optimiser's points go through the program's interface for dynamics, which can warn of a trajectory's energy whenever the search jumps to an unrelated structure. A real change of electronic state at a given structure shows against its single point, and is then listed as a doubt."}, "known_errors": ["This sort of step missed our check against measurements. Against 2 measured activation energies of water's and methanol's sticking on Si(001), with zero-point terms added, r²SCAN+rVV10 was off by 0.45 eV on average (123% of their mean size), and too low in each. On the same structures the error was 0.27 eV (74%) in HSE06-D3(BJ), 0.33 eV (92%) in rev-vdW-DF2, 0.15 eV (40%) in RPBE. An apparent activation energy of sticking is only a rough measure of the saddle's energy from the gas. No precursor was checked.", "In 97 random steps of this kind, searched with one potential, a second search with twice the tries found a path more than 0.1 eV lower, or one with no barrier, in 16, where barriers averaged 0.9 eV. Three slower ones hadn't ended, and neither search can find a mechanism that wasn't among its routes.", "On our structures, mostly of non-metals, VASP's single points repeated 133 of r²SCAN+rVV10's barriers to 0.008 eV on average (1% of their mean size), and 159 reaction energies to 0.012 eV (1%). A finer k-mesh moved such values by under 0.01 eV on average (under 1%), and by 0.17 eV at most.", "Energies are electronic ones, extrapolated to no smearing, with no zero-point, thermal or entropy terms and no spin–orbit coupling. They hold for this slab and coverage, and the slab's size wasn't varied for this case."], "doubts": ["Some of these results are doubtful; see the notes after them."], "reacting_bonds": {"site_and_mechanism": "with the molecule's Zr brought to a Ge atom bonded to three Ge, and its N to a Ge atom bonded to three Ge, across the bond between those", "bonds_to_form": ["Zr73–Ge50", "N75–Ge53"], "bonds_to_break": ["Zr73–N75"], "bonds_free_to_break_or_stay": ["Ge50–Ge53"]}, "outcome": "One saddle was found on the path.", "values": [{"quantity": "barrier", "definition": "The energy of the saddle less that of the path's start.", "eV": {"r²SCAN+rVV10": 0.41, "HSE06-D3(BJ)": 0.31, "rev-vdW-DF2": 0.45, "RPBE": 0.52}, "agreement": "The slab's 3 methods with dispersion span 0.14 eV, or 34% of r²SCAN+rVV10's value.", "zero_point_term_to_add_eV": {"r²SCAN+rVV10": -0.02}}, {"quantity": "saddle's energy from the gas", "definition": "The energy of the saddle less that of the reactants apart. It's negative where the saddle lies below the gas's level.", "eV": {"r²SCAN+rVV10": -2.71, "HSE06-D3(BJ)": -2.79, "rev-vdW-DF2": -1.95, "RPBE": 0.36}, "agreement": "The slab's 3 methods with dispersion agree on the sign, and span 0.84 eV, or 31% of r²SCAN+rVV10's value. RPBE, without dispersion, has the opposite sign to r²SCAN+rVV10."}, {"quantity": "reverse barrier", "definition": "The energy of the saddle less that of the path's end.", "eV": {"r²SCAN+rVV10": 0.04, "HSE06-D3(BJ)": 0.09, "rev-vdW-DF2": 0.03, "RPBE": 0.03}, "agreement": "The slab's 3 methods with dispersion span 0.06 eV.", "zero_point_term_to_add_eV": {"r²SCAN+rVV10": 0.0}}, {"quantity": "adsorption energy", "definition": "The energy of the path's start less that of the reactants apart. It's negative where the gas binds. In that state Ge53–N75 formed already, though none of the step's bonds has parted. Only places near the reacting sites were searched.", "eV": {"r²SCAN+rVV10": -3.12, "HSE06-D3(BJ)": -3.1, "rev-vdW-DF2": -2.41, "RPBE": -0.16}, "agreement": "The slab's 3 methods with dispersion agree on the sign, and span 0.71 eV, or 23% of r²SCAN+rVV10's value. RPBE, without dispersion, has the same sign as r²SCAN+rVV10."}, {"quantity": "reaction energy", "definition": "The energy of the path's end less that of the reactants apart. It's negative where the step releases energy. The product is the minimum in which this path ends, and may not be the lowest.", "eV": {"r²SCAN+rVV10": -2.74, "HSE06-D3(BJ)": -2.88, "rev-vdW-DF2": -1.98, "RPBE": 0.33}, "agreement": "The slab's 3 methods with dispersion agree on the sign, and span 0.90 eV, or 33% of r²SCAN+rVV10's value. RPBE, without dispersion, has the opposite sign to r²SCAN+rVV10."}, {"quantity": "reaction energy to the lowest product found", "definition": "The same equation's energy, to the lowest product of a separate search over sites and conformers, which a learned potential proposed and DFT relaxed. No path to that product was calculated. This case's series take this value. Its route or site, before it relaxed: with the molecule's Zr brought to a Ge atom bonded to three Ge, and its N to a Ge atom bonded to three Ge, across the bond between those. In it Ge50 is bonded to Ge47, Ge53, Ge42 and Zr73; Ge53 is bonded to N75, Ge45, Ge46 and Ge50; Zr73 is bonded to N93, N84, N102, Ge50, C103, C94 and Ge42; N75 is bonded to C76, C74 and Ge53.", "eV": {"r²SCAN+rVV10": -2.9, "HSE06-D3(BJ)": -3.06, "rev-vdW-DF2": -2.15, "RPBE": 0.19}, "agreement": "The slab's 3 methods with dispersion agree on the sign, and span 0.91 eV, or 31% of r²SCAN+rVV10's value. RPBE, without dispersion, has the opposite sign to r²SCAN+rVV10."}], "notes": ["No rate is given, since the barrier or the vibrations that were calculated don't support one."], "states": {"about": "All of these are r²SCAN+rVV10's, unless a key names another method. An atom's number is its place in the cell, and a bonded neighbour is any atom within about 1.3 times the sum of the covalent radii, which at a saddle can be a mere contact. Energies count from the surface before the step, with any arriving gas far away. An imaginary wavenumber is from DFT's curvature along a direction that the optimiser's model gave, so its size is a lower limit. Bader's charges are left out where their basins were doubtful, and on a slab with covalent bonds between like atoms, where their signs can mislead. Löwdin's are on another scale, and are too positive by the electrons that their orbitals miss, as their mean shows. A slab's gap and edges are those of the whole thin slab at its k-points, surface states and underside included, so they aren't the material's own. Those points omit Γ, so they can overstate even the slab's gap, and serve only to compare states. Where a molecule has no bound empty level, its LUMO is a state of its box. The dipole is the whole cell's, and is positive where its positive end is on top.", "in_order": [{"state": "the surface before the step", "is": "a minimum", "lengths_Å": {"Ge50–Ge53": 2.53}, "bonded_neighbours_Å": {"Ge50": "Ge47 2.53, Ge42 2.53, Ge53 2.53", "Ge53": "Ge46 2.44, Ge45 2.44, Ge50 2.53"}, "loewdin_charges_e": {"Ge50": -0.09, "Ge53": 0.2, "mean of all atoms": 0.03}, "gap_eV": {"r²SCAN+rVV10": 0.42, "HSE06-D3(BJ)": 0.76}, "band_edges_from_the_vacuum_eV": {"r²SCAN+rVV10": {"highest_filled": -5.0, "lowest_empty": -4.58}, "HSE06-D3(BJ)": {"highest_filled": -5.1, "lowest_empty": -4.34}}, "dipole_e_Å": -0.15}, {"state": "the arriving gas", "is": "a molecule of ZrC₈H₂₄N₄", "lengths_Å": {"Zr73–N75": 2.06}, "bonded_neighbours_Å": {"Zr73": "N102 2.06, N84 2.06, N75 2.06, N93 2.06", "N75": "C76 1.44, C74 1.45, Zr73 2.06"}, "loewdin_charges_e": {"Zr73": 1.33, "N75": -0.44, "mean of all atoms": 0.04}, "homo_lumo_gap_eV": {"r²SCAN+rVV10": 4.13, "HSE06-D3(BJ)": 4.75}}, {"state": "the path's start", "is": "a minimum", "energy_eV": -3.12, "lengths_Å": {"Zr73–Ge50": 3.08, "N75–Ge53": 1.99, "Zr73–N75": 2.36, "Ge50–Ge53": 2.53}, "bonded_neighbours_Å": {"Ge50": "Ge47 2.47, Ge42 2.49, Ge53 2.53, Zr73 3.08", "Ge53": "N75 1.99, Ge46 2.44, Ge45 2.48, Ge50 2.53", "Zr73": "N93 2.06, N102 2.06, N84 2.36, N75 2.36, Ge50 3.08, Ge54 3.13", "N75": "C74 1.47, C76 1.47, Ge53 1.99, Zr73 2.36"}, "loewdin_charges_e": {"Ge50": -0.32, "Ge53": 0.25, "Zr73": 1.31, "N75": -0.38, "mean of all atoms": 0.03}, "gap_eV": {"r²SCAN+rVV10": 0.6, "HSE06-D3(BJ)": 0.95}, "dipole_e_Å": 0.71, "other_bonds_since_the_reactants": "Ge54–Zr73 and Ge55–N84 formed"}, {"state": "the saddle", "is": "a saddle", "energy_eV": -2.71, "lengths_Å": {"Zr73–Ge50": 2.73, "N75–Ge53": 1.91, "Zr73–N75": 3.34, "Ge50–Ge53": 2.51}, "angles_deg": {"N75–Zr73–Ge50": 66, "Ge53–Ge50–Zr73": 93, "Zr73–N75–Ge53": 89, "Ge50–Ge53–N75": 98}, "imaginary_wavenumber_per_cm": 27, "bonded_neighbours_Å": {"Ge50": "Ge42 2.44, Ge47 2.51, Ge53 2.51, Zr73 2.73", "Ge53": "N75 1.91, Ge46 2.45, Ge45 2.48, Ge50 2.51", "Zr73": "N93 2.02, N102 2.02, N84 2.28, Ge50 2.73, Ge47 3.43", "N75": "C76 1.46, C74 1.46, Ge53 1.91"}, "loewdin_charges_e": {"Ge50": -0.28, "Ge53": 0.33, "Zr73": 1.26, "N75": -0.4, "mean of all atoms": 0.03}, "gap_eV": {"r²SCAN+rVV10": 0.6, "HSE06-D3(BJ)": 0.96}, "dipole_e_Å": 0.77, "other_bonds_since_the_reactants": "Ge47–Zr73 and Ge55–N84 formed"}, {"state": "the path's end", "is": "a minimum", "energy_eV": -2.74, "lengths_Å": {"Zr73–Ge50": 2.73, "N75–Ge53": 1.88, "Zr73–N75": 4.01, "Ge50–Ge53": 2.52}, "bonded_neighbours_Å": {"Ge50": "Ge42 2.45, Ge53 2.52, Ge47 2.53, Zr73 2.73", "Ge53": "N75 1.88, Ge46 2.45, Ge45 2.48, Ge50 2.52", "Zr73": "N93 2.00, N102 2.01, N84 2.26, Ge50 2.73, Ge47 3.34, C92 2.87", "N75": "C76 1.45, C74 1.45, Ge53 1.88"}, "loewdin_charges_e": {"Ge50": -0.28, "Ge53": 0.35, "Zr73": 1.25, "N75": -0.4, "mean of all atoms": 0.03}, "gap_eV": {"r²SCAN+rVV10": 0.6, "HSE06-D3(BJ)": 0.95}, "dipole_e_Å": 0.82, "other_bonds_since_the_reactants": "Ge47–Zr73 and Ge55–N84 formed"}]}, "structures": {"about": "Positions in Å of the reacting groups and the atoms that hold them, with the vacuum along +z. The slab is periodic in its plane, so two bonded atoms may be printed a cell apart. The minima and saddles are r²SCAN+rVV10's.", "the path's start": "Ge42 7.24 7.11 14.09; Ge45 9.75 4.24 14.11; Ge46 12.69 7.21 13.90; Ge47 9.94 9.76 13.90; Ge50 9.03 8.10 15.49; Ge53 10.75 6.29 15.08; Ge54 13.59 8.86 15.51; Ge55 11.88 10.67 15.08; Zr73 11.27 8.49 17.57; C74 12.62 5.53 17.14; N75 11.32 6.21 16.99; C76 10.32 5.47 17.77; H77 12.91 5.49 18.19; H78 12.57 4.50 16.76; H79 13.40 6.07 16.59; H80 10.30 4.41 17.48; H81 9.32 5.88 17.61; H82 10.55 5.53 18.84; C83 10.01 11.48 17.11; N84 11.30 10.78 16.99; C85 12.31 11.51 17.77; H86 10.08 12.50 16.71; H87 9.23 10.95 16.57; H88 9.72 11.55 18.17; H89 13.30 11.07 17.62; H90 12.07 11.47 18.84; H91 12.35 12.56 17.46; C92 8.44 8.39 19.02; N93 9.83 8.79 19.01; C94 10.09 9.59 20.20; H95 8.20 7.77 18.16; H96 7.77 9.26 18.99; H97 8.21 7.83 19.94; H98 11.13 9.91 20.24; H99 9.46 10.49 20.21; H100 9.87 9.03 21.11; C101 12.36 7.44 20.27; N102 12.66 8.19 19.06; C103 14.07 8.54 19.08; H104 11.30 7.16 20.31; H105 12.96 6.52 20.32; H106 12.59 8.02 21.17; H107 14.35 9.13 18.21; H108 14.31 9.12 19.99; H109 14.70 7.64 19.09", "the saddle": "Ge42 7.14 7.02 13.96; Ge45 9.75 4.24 14.11; Ge46 12.72 7.23 14.00; Ge47 9.95 9.75 14.00; Ge50 8.92 7.91 15.36; Ge53 10.79 6.25 15.14; Ge54 13.72 8.82 15.66; Ge55 11.99 10.65 15.15; Zr73 10.15 9.26 17.39; C74 12.57 5.49 17.19; N75 11.29 6.15 16.98; C76 10.28 5.50 17.82; H77 12.86 5.55 18.24; H78 12.55 4.43 16.91; H79 13.35 5.98 16.60; H80 10.18 4.43 17.60; H81 9.30 5.97 17.67; H82 10.55 5.60 18.88; C83 10.48 12.37 16.85; N84 11.33 11.17 16.97; C85 12.41 11.43 17.93; H86 11.08 13.22 16.50; H87 9.69 12.19 16.13; H88 10.03 12.62 17.81; H89 13.12 10.60 17.95; H90 12.00 11.58 18.94; H91 12.96 12.34 17.65; C92 7.41 10.66 17.16; N93 8.52 10.28 18.02; C94 8.35 10.87 19.34; H95 7.57 10.32 16.13; H96 7.31 11.76 17.13; H97 6.47 10.24 17.51; H98 9.21 10.66 19.98; H99 8.24 11.96 19.26; H100 7.45 10.48 19.83; C101 9.78 8.08 20.31; N102 10.61 8.52 19.21; C103 12.02 8.26 19.44; H104 8.73 8.22 20.07; H105 9.94 7.02 20.53; H106 10.00 8.64 21.23; H107 12.62 8.45 18.54; H108 12.43 8.88 20.26; H109 12.19 7.20 19.70", "the path's end": "Ge42 7.16 7.04 13.99; Ge45 9.75 4.24 14.08; Ge46 12.72 7.23 14.03; Ge47 9.95 9.74 14.02; Ge50 8.97 7.87 15.42; Ge53 10.82 6.19 15.18; Ge54 13.73 8.83 15.68; Ge55 11.99 10.66 15.15; Zr73 9.86 9.56 17.36; C74 12.62 5.14 17.06; N75 11.37 5.88 16.96; C76 10.36 5.29 17.82; H77 12.97 5.15 18.10; H78 12.53 4.09 16.76; H79 13.39 5.61 16.45; H80 10.14 4.24 17.57; H81 9.43 5.85 17.75; H82 10.70 5.31 18.86; C83 10.49 12.51 16.75; N84 11.27 11.28 16.94; C85 12.32 11.51 17.95; H86 11.13 13.33 16.40; H87 9.72 12.35 15.99; H88 10.01 12.81 17.68; H89 12.96 10.63 18.04; H90 11.86 11.72 18.92; H91 12.94 12.36 17.67; C92 7.37 10.97 17.11; N93 8.28 10.52 18.15; C94 7.90 10.96 19.47; H95 7.73 10.68 16.11; H96 7.27 12.07 17.11; H97 6.38 10.51 17.22; H98 8.65 10.68 20.20; H99 7.79 12.05 19.49; H100 6.93 10.53 19.77; C101 9.69 8.09 20.05; N102 10.54 8.57 18.97; C103 11.93 8.20 19.17; H104 8.64 8.31 19.84; H105 9.79 7.01 20.17; H106 9.96 8.56 21.00; H107 12.54 8.43 18.28; H108 12.36 8.73 20.03; H109 12.03 7.12 19.33"}, "notes_on_the_results": {"doubts": ["In the saddle the molecule comes within 2.9 Å of its periodic image, so the values are those of a crowded layer.", "At the saddle none of the step's own bonds is clearly forming or breaking: each is either well beyond a bond's length or little changed by the unstable mode, in which Zr73 moves most. So it's either a very loose saddle or that of another motion on the way, such as a group's turning. Values that rest on it are this path's, and a better path may lie lower."]}, "run_times": ["search for the step's paths with the learned potential PET-MAD and D3(BJ) (109 atoms): 6,507 s on 16 vCPUs (AMD EPYC).", "first guesses at the step's saddles with the learned potential PET-MAD and D3(BJ) (109 atoms): 548 s on 16 vCPUs (AMD EPYC).", "searches for saddles and their ends with a learned potential, and not DFT, 3 runs (109 atoms): 23 to 312 s each on one shared H100.", "turning groups about their bonds, with no energies: 4 s on 4 vCPUs (AMD EPYC).", "relaxations with a learned potential, and not DFT, 2 runs (109 atoms): 41 to 70 s each on one shared H100.", "checks of the proposed structures with the learned potential PET-MAD and D3(BJ), 2 runs (109 atoms): 21 to 296 s each on 8 vCPUs (AMD EPYC, Intel Xeon).", "r²SCAN+rVV10 relaxation in our DFT code, with the learned potential PET-MAD choosing the steps, 8 runs (72 to 109 atoms): 82 to 312 s each on 16 vCPUs (AMD EPYC, Intel Xeon).", "r²SCAN+rVV10 single point in our DFT code, with a search for lower electronic states, 11 runs (72 to 109 atoms): 252 to 1,223 s each on 16 vCPUs (AMD EPYC 9755, Intel Xeon, Intel Xeon 6975P-C).", "r²SCAN+rVV10 relaxation of a molecule in our DFT code, with the learned potential PET-MAD choosing the steps (37 atoms): 69 s on 16 vCPUs (AMD EPYC).", "r²SCAN+rVV10 single point of a molecule in our DFT code, with a search for lower electronic states (37 atoms): 40 s on 16 vCPUs (AMD EPYC).", "r²SCAN+rVV10 search for saddles and their ends in our DFT code, with the learned potential PET-MAD choosing the steps (109 atoms): 12,209 s on 16 vCPUs (AMD EPYC).", "search for the lowest product with the learned potential PET-MAD and D3(BJ) (109 atoms): 872 s on 16 vCPUs (AMD EPYC).", "rev-vdW-DF2 single point in our DFT code, with a search for lower electronic states, 2 runs (72 to 109 atoms): 126 to 215 s each on 16 vCPUs (AMD EPYC, Intel Xeon).", "RPBE single point in our DFT code, with a search for lower electronic states, 2 runs (72 to 109 atoms): 99 to 352 s each on 16 vCPUs (AMD EPYC, Intel Xeon).", "HSE06-D3(BJ) single point in our DFT code, with a search for lower electronic states (109 atoms): 1,634 s on 16 vCPUs (Intel Xeon).", "rev-vdW-DF2 single point of a molecule in our DFT code, with a search for lower electronic states (37 atoms): 26 s on 16 vCPUs (AMD EPYC).", "RPBE single point of a molecule in our DFT code, with a search for lower electronic states (37 atoms): 18 s on 16 vCPUs (AMD EPYC).", "HSE06-D3(BJ) single point of a molecule in our DFT code, with a search for lower electronic states (37 atoms): 15 s on one H200.", "HSE06-D3(BJ) single point in our DFT code, with a search for lower electronic states (72 atoms): 24 s on one H200.", "rev-vdW-DF2 single points on 3 structures in our DFT code, with a search for lower electronic states (109 atoms): 493 s on 16 vCPUs (AMD EPYC).", "RPBE single points on 3 structures in our DFT code, with a search for lower electronic states (109 atoms): 543 s on 16 vCPUs (Intel Xeon).", "HSE06-D3(BJ) single points on 3 structures in our DFT code, with a search for lower electronic states (109 atoms): 4,544 s on 16 vCPUs (Intel Xeon).", "r²SCAN+rVV10 force constants by finite differences in our DFT code, 5 runs (37 to 109 atoms): 577 to 6,260 s each on 16 vCPUs (AMD EPYC, Intel Xeon)."]}